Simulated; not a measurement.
{"series": "Ions by the loss of OH from Ti(OH)2X2, in the gas", "what_changes": "the ligand X", "about": "These values are gathered from the members' own records, and the series may have further members that aren't given here. A pair of members is compared in the methods that have both. The methods disagree on it if two put it in opposite orders, each by more than any stated margin, and it's otherwise too close to tell if one is within that margin. Signs are counted likewise. A percentage is null where the mean size is within the margin. Agreement between methods doesn't show that they're right.", "quantities": [{"quantity": "the threshold at 0 K of dissociative attachment, with the electron on what is lost, in eV", "methods_and_checks": ["A threshold is the least energy that an electron has to bring for the parts at rest, with no barrier or resonance calculated, and a negative one means that the step gives out energy. Single points in PySCF, in a triple-zeta basis with diffuse functions (quadruple zeta for CCSD(T)), on ωB97X-D3(BJ) structures, with a shared spin–orbit shift and, unless the value is vertical, zero-point energy. A member may never have been made. Each ion has the lowest form that any start reached. Other isomers weren't searched for, and may lie lower. Thresholds of attachment aren't checked against measurements."], "members": [{"member": "e⁻ + TiF2(OH)2 → TiF2(OH) + OH⁻ (X = F)", "ωB97M-V": 2.69, "PBE0-D3(BJ)": 2.84, "r²SCAN-D4": 3.11, "B2GP-PLYP-D3(BJ)": 2.82, "CCSD(T)": 2.83}, {"member": "e⁻ + TiCl2(OH)2 → TiCl2(OH) + OH⁻ (X = Cl)", "ωB97M-V": 2.5, "PBE0-D3(BJ)": 2.69, "r²SCAN-D4": 2.98, "B2GP-PLYP-D3(BJ)": 2.73, "CCSD(T)": 2.73}, {"member": "e⁻ + Ti(NMe2)2(OH)2 → Ti(NMe2)2(OH) + OH⁻ (X = NMe2, dimethylamido)", "ωB97M-V": 2.97, "PBE0-D3(BJ)": 3.09, "r²SCAN-D4": 3.28, "B2GP-PLYP-D3(BJ)": 3.2}], "agreement": {"margin": 0.05, "all methods": {"on_each_member's_sign": {"agree": 3, "disagree": 0}, "on_each_pair's_order": {"agree": 3, "disagree": 0}}, "PBE0-D3(BJ) against ωB97M-V": {"on_each_member's_sign": {"agree": 3, "disagree": 0}, "on_each_pair's_order": {"agree": 3, "disagree": 0}, "mean_difference": 0.153, "mean_absolute_difference_as_percent_of_the_mean_size": 5.6, "mean_absolute_difference_in_changes_between_members_as_percent_of_their_mean_size": 14.9}, "r²SCAN-D4 against ωB97M-V": {"on_each_member's_sign": {"agree": 3, "disagree": 0}, "on_each_pair's_order": {"agree": 3, "disagree": 0}, "mean_difference": 0.403, "mean_absolute_difference_as_percent_of_the_mean_size": 14.8, "mean_absolute_difference_in_changes_between_members_as_percent_of_their_mean_size": 36.2}, "B2GP-PLYP-D3(BJ) against ωB97M-V": {"on_each_member's_sign": {"agree": 3, "disagree": 0}, "on_each_pair's_order": {"agree": 3, "disagree": 0}, "mean_difference": 0.197, "mean_absolute_difference_as_percent_of_the_mean_size": 7.2, "mean_absolute_difference_in_changes_between_members_as_percent_of_their_mean_size": 21.3}, "CCSD(T) against ωB97M-V": {"on_each_member's_sign": {"agree": 2, "disagree": 0}, "on_each_pair's_order": {"agree": 1, "disagree": 0}, "mean_difference": 0.185, "mean_absolute_difference_as_percent_of_the_mean_size": 7.1, "mean_absolute_difference_in_changes_between_members_as_percent_of_their_mean_size": 47.4}}}, {"quantity": "the threshold at 0 K of dissociative ionisation, in eV", "methods_and_checks": ["A threshold is the least energy that an electron has to bring for the parts at rest, with no barrier or resonance calculated, and a negative one means that the step gives out energy. Single points in PySCF, in a triple-zeta basis with diffuse functions (quadruple zeta for CCSD(T)), on ωB97X-D3(BJ) structures, with a shared spin–orbit shift and, unless the value is vertical, zero-point energy. A member may never have been made. Each ion has the lowest form that any start reached. Other isomers weren't searched for, and may lie lower. The check that follows covers only the members that are marked as within it. On 16 measured thresholds of dissociative ionisation (of halomethanes, three hydrides and three carbonyls), ωB97M-V is off by a mean of 0.25 eV (2.1%), which passes the limit of 3% that was set beforehand, as do its trends."], "members": [{"member": "e⁻ + TiF2(OH)2 → TiF2(OH)⁺ + OH + 2 e⁻ (X = F)", "ωB97M-V": 13.11, "PBE0-D3(BJ)": 13.03, "r²SCAN-D4": 13.05, "B2GP-PLYP-D3(BJ)": 13.14, "CCSD(T)": 13.26}, {"member": "e⁻ + TiCl2(OH)2 → TiCl2(OH)⁺ + OH + 2 e⁻ (X = Cl)", "ωB97M-V": 12.88, "PBE0-D3(BJ)": 12.76, "r²SCAN-D4": 12.8, "B2GP-PLYP-D3(BJ)": 12.83, "CCSD(T)": 12.96}, {"member": "e⁻ + Ti(NMe2)2(OH)2 → Ti(NMe2)2(OH)⁺ + OH + 2 e⁻ (X = NMe2, dimethylamido)", "ωB97M-V": 10.83, "PBE0-D3(BJ)": 10.68, "r²SCAN-D4": 10.71, "B2GP-PLYP-D3(BJ)": 10.72}], "agreement": {"margin": 0.05, "all methods": {"on_each_member's_sign": {"agree": 3, "disagree": 0}, "on_each_pair's_order": {"agree": 3, "disagree": 0}}, "PBE0-D3(BJ) against ωB97M-V": {"on_each_member's_sign": {"agree": 3, "disagree": 0}, "on_each_pair's_order": {"agree": 3, "disagree": 0}, "mean_difference": -0.117, "mean_absolute_difference_as_percent_of_the_mean_size": 1.0, "mean_absolute_difference_in_changes_between_members_as_percent_of_their_mean_size": 3.1}, "r²SCAN-D4 against ωB97M-V": {"on_each_member's_sign": {"agree": 3, "disagree": 0}, "on_each_pair's_order": {"agree": 3, "disagree": 0}, "mean_difference": -0.0867, "mean_absolute_difference_as_percent_of_the_mean_size": 0.7, "mean_absolute_difference_in_changes_between_members_as_percent_of_their_mean_size": 2.6}, "B2GP-PLYP-D3(BJ) against ωB97M-V": {"on_each_member's_sign": {"agree": 3, "disagree": 0}, "on_each_pair's_order": {"agree": 3, "disagree": 0}, "mean_difference": -0.0433, "mean_absolute_difference_as_percent_of_the_mean_size": 0.5, "mean_absolute_difference_in_changes_between_members_as_percent_of_their_mean_size": 6.1}, "CCSD(T) against ωB97M-V": {"on_each_member's_sign": {"agree": 2, "disagree": 0}, "on_each_pair's_order": {"agree": 1, "disagree": 0}, "mean_difference": 0.115, "mean_absolute_difference_as_percent_of_the_mean_size": 0.9, "mean_absolute_difference_in_changes_between_members_as_percent_of_their_mean_size": 30.4}}}, {"quantity": "the threshold at 0 K of dissociative attachment, with the electron on what remains, in eV", "methods_and_checks": ["A threshold is the least energy that an electron has to bring for the parts at rest, with no barrier or resonance calculated, and a negative one means that the step gives out energy. Single points in PySCF, in a triple-zeta basis with diffuse functions (quadruple zeta for CCSD(T)), on ωB97X-D3(BJ) structures, with a shared spin–orbit shift and, unless the value is vertical, zero-point energy. A member may never have been made. Each ion has the lowest form that any start reached. Other isomers weren't searched for, and may lie lower. Thresholds of attachment aren't checked against measurements."], "members": [{"member": "e⁻ + TiF2(OH)2 → TiF2(OH)⁻ + OH (X = F)", "note": "In the reference determinant of CCSD(T), TiF2(OH)⁻ is a mixture of spins (⟨S²⟩ is 0.56, against 0.00 for a pure singlet), which makes CCSD(T) less sure.", "ωB97M-V": 3.69, "PBE0-D3(BJ)": 3.86, "r²SCAN-D4": 4.15, "B2GP-PLYP-D3(BJ)": 3.97, "CCSD(T)": 3.97}, {"member": "e⁻ + TiCl2(OH)2 → TiCl2(OH)⁻ + OH (X = Cl)", "note": "ωB97M-V is 0.47 eV from CCSD(T) for this value, so the main value is unsure. CCSD(T) is unsure, since its triples move it by 0.79 eV for this value. Its own record has more doubts.", "ωB97M-V": 2.75, "PBE0-D3(BJ)": 2.91, "r²SCAN-D4": 3.39, "B2GP-PLYP-D3(BJ)": 3.15, "CCSD(T)": 3.23}, {"member": "e⁻ + Ti(NMe2)2(OH)2 → Ti(NMe2)2(OH)⁻ + OH (X = NMe2, dimethylamido)", "note": "The methods disagree on the spin of Ti(NMe2)2(OH)⁻: the triplet is lower in PBE0-D3(BJ) and B2GP-PLYP-D3(BJ), by up to 0.10 eV. The relaxed Ti(NMe2)2(OH)⁻ is taken as the singlet in every method. In ωB97M-V, Ti(NMe2)2(OH)⁻ is a mixture of spins (⟨S²⟩ is 0.16, against 0.00 for a pure singlet), and no energy is corrected for that.", "ωB97M-V": 4.66, "PBE0-D3(BJ)": 4.75, "r²SCAN-D4": 4.91, "B2GP-PLYP-D3(BJ)": 5.1}], "agreement": {"margin": 0.05, "all methods": {"on_each_member's_sign": {"agree": 3, "disagree": 0}, "on_each_pair's_order": {"agree": 3, "disagree": 0}}, "PBE0-D3(BJ) against ωB97M-V": {"on_each_member's_sign": {"agree": 3, "disagree": 0}, "on_each_pair's_order": {"agree": 3, "disagree": 0}, "mean_difference": 0.14, "mean_absolute_difference_as_percent_of_the_mean_size": 3.8, "mean_absolute_difference_in_changes_between_members_as_percent_of_their_mean_size": 4.2}, "r²SCAN-D4 against ωB97M-V": {"on_each_member's_sign": {"agree": 3, "disagree": 0}, "on_each_pair's_order": {"agree": 3, "disagree": 0}, "mean_difference": 0.45, "mean_absolute_difference_as_percent_of_the_mean_size": 12.2, "mean_absolute_difference_in_changes_between_members_as_percent_of_their_mean_size": 20.4}, "B2GP-PLYP-D3(BJ) against ωB97M-V": {"on_each_member's_sign": {"agree": 3, "disagree": 0}, "on_each_pair's_order": {"agree": 3, "disagree": 0}, "mean_difference": 0.373, "mean_absolute_difference_as_percent_of_the_mean_size": 10.1, "mean_absolute_difference_in_changes_between_members_as_percent_of_their_mean_size": 8.4}, "CCSD(T) against ωB97M-V": {"on_each_member's_sign": {"agree": 2, "disagree": 0}, "on_each_pair's_order": {"agree": 1, "disagree": 0}, "mean_difference": 0.38, "mean_absolute_difference_as_percent_of_the_mean_size": 11.8, "mean_absolute_difference_in_changes_between_members_as_percent_of_their_mean_size": 21.3}}}]}